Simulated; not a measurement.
{"formula": "AgCoO2", "space_group": "P6_3/mmc", "property": "dielectric response", "method": {"name": "r²SCAN+U (U = 2.3 eV on Co) perturbation theory, at 0 K", "program": "dft", "known_error": "In our tests against measurements, in r²SCAN without a U, electronic permittivities over 5, in transition metals' compounds, were typically 16% too high (12 crystals), and static ones under 20 in those compounds were 13% off (10, mostly measured at room temperature)."}, "notes": ["The indices and the reflectance, at normal incidence, hold well below the gap and above the vibrations, and the polarisability is by Clausius and Mossotti's relation. A single permittivity is a mean over directions, and the single index and the reflectance follow from the mean electronic permittivity. The principal indices are listed lowest first, and the birefringence is their spread.", "Tensors have x along a and y in the plane of a and b, and a Born tensor is that of the atom at its site's listed position, with a row for each direction of the field.", "The listed frequencies are harmonic, at Γ and transverse, with each degenerate set given once. Stability away from Γ wasn't calculated.", "The remaining notes are on the crystal's structure and ground state.", "r²SCAN+U puts Cu's and Ag's filled d levels too high, so such a compound's gap is typically 0.8 to 1.5 eV too narrow, and can close."], "values": {"static_permittivity": 10.7, "electronic_permittivity": 8.47, "ionic_permittivity": 2.22, "refractive_index": 2.91, "principal_refractive_indices": [2.787, 2.969, 2.969], "birefringence": 0.182, "reflectance_below_the_gap": 0.239, "electronic_polarisability_Å3_per_formula_unit": 7.43, "static_permittivity_tensor": [[11.6, 0, 0], [0, 11.6, 0], [0, 0, 8.86]], "electronic_permittivity_tensor": [[8.82, 0, 0], [0, 8.82, 0], [0, 0, 7.77]], "born_charges_e": [{"site": "Ag", "mean": 1.17, "tensor": [[0.76, 0, 0], [0, 0.76, 0], [0, 0, 2.0]]}, {"site": "Co", "mean": 2.28, "tensor": [[3.04, 0, 0], [0, 3.04, 0], [0, 0, 0.76]]}, {"site": "O", "mean": -1.73, "tensor": [[-1.9, 0, 0], [0, -1.9, 0], [0, 0, -1.38]]}], "infrared_active_frequencies_cm-1": [90, 299, 594, 685], "permittivity_that_each_adds": [0.56, 0.17, 1.3, 0.2], "other_optical_frequencies_cm-1": [39, 61, 188, 219, 506, 515, 585, 658, 686, 689], "highest_polar_longitudinal_frequency_cm-1": 711}, "structure": {"cell": {"a": 2.867, "c": 12.254}, "sites": [["Ag", "2c", "1/3", "2/3", 0.25], ["Co", "2a", 0, 0, 0], ["O", "4f", "1/3", "2/3", 0.0784]], "relaxed_in": "r²SCAN+U (U = 2.3 eV on Co)", "starting_structure": "a calculated one from the Materials Project"}, "ground_state": {"method": "r²SCAN+U", "program": "dft", "energy_above_hull_meV_per_atom": 0, "magnetic_order": "none"}, "notes_on_the_results": {"notes": ["Of the 2.22 that the ions add to the mean permittivity, 1.30 comes from the vibration at 594 cm⁻¹ (kinetic energy 68% O and 32% Co), 0.56 from that at 90 cm⁻¹ (46% Ag, 38% Co and 16% O) and 0.20 from that at 685 cm⁻¹ (76% O and 23% Co). The polar vibrations' mean frequency, weighted by what each adds and taken over inverse squares, is 171 cm⁻¹.", "The lowest optical vibration's kinetic energy is 66% Co and 34% O, and the highest one's 96% O.", "The structure's symmetry forbids piezoelectricity."]}, "run_times": {"this_property": ["r²SCAN+U DFPT Γ-point phonons, permittivity and Born charges with their ground state (8 atoms, 300 k-points, 400-point k-mesh for the field's response in a reduced basis): 97 s on 16 vCPUs (AMD EPYC)."]}}